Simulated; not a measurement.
{"formula": "Ba15SrCa4", "space_group": "P4/mmm", "property": "surface energy and work function", "of": {"face": "(0 0 1)", "terminations": ["BaSr, with 2 Ba at 2.64 Å beneath it as cut", "2 Ba, with BaCa at 2.53 Å, 2 Ba at 5.03 Å and BaCa at 7.50 Å beneath it as cut"]}, "method": {"name": "r²SCAN on a slab", "program": "dft", "known_error": "In our r²SCAN tests on four faces of Fe and Ni, work functions were 0.25 to 1.0 eV too low, and Fe's mean surface energy matched measurement; other magnets' are untested."}, "notes": ["The slab was started in the crystal's magnetic order, and no other was tried at the face.", "The surface stress is rough: in our test on one face of a metal, it went from 0.8 to 1.9 N/m with the mesh and the thickness.", "The cut breaks 8.3 Ba–Ba (4.36 Å) and 8.3 Ba–Sr (4.36 Å) bonds per nm², for the two new faces together.", "The slab's two sides differ, so its energy and stress are their means, and any pair of numbers is in the order of the terminations.", "The slab is bare and stoichiometric. A learned potential (PET-OMat) chose its cut and starting positions, from which r²SCAN relaxed it, with its middle held. A reconstruction may have been missed, and no other thickness was tried."], "caution": "Some of these results are doubtful; see the notes after them.", "values": {"mean_surface_energy_J_per_m2": 0.33, "work_function_eV": [2.42, 2.35], "mean_tensile_surface_stress_averaged_over_directions_N_per_m": 0.5, "outer_atoms_move_out_from_slab_middle_A": [{"Ba": 0.1, "Sr": -0.13}, {"Ba": 0.0}]}, "structure": {"cell": {"a": 6.942, "c": 25.153}, "sites": [["Ba", "1a", 0, 0, 0], ["Ba", "2e", 0, 0.5, 0.5], ["Ba", "2g", 0, 0, 0.2057], ["Ba", "2g", 0, 0, 0.4037], ["Ba", "4i", 0, 0.5, 0.1051], ["Ba", "4i", 0, 0.5, 0.3052], ["Sr", "1c", 0.5, 0.5, 0], ["Ca", "2h", 0.5, 0.5, 0.2056], ["Ca", "2h", 0.5, 0.5, 0.4033]], "relaxed_in": "r²SCAN", "starting_structure": "a calculated one from the Alexandria database", "slab": {"atoms": 20, "thickness_A": 25.2, "surface_cell": {"a": 6.94, "b": 6.94, "gamma": 90.0}}}, "ground_state": {"method": "r²SCAN", "program": "dft", "energy_above_hull_meV_per_atom": 21, "magnetic_order": "ferrimagnetic", "kind_of_order_is_decided_in_this_method": false}, "notes_on_the_results": {"notes": ["Those differ slightly, which adds to the error of any difference between the runs, and can by itself fail a check.", "The atoms of so soft a crystal can stay where the learned potential left them, with forces under the limit, so the outer atoms' moves are unsure.", "Another cut of this face gives 0.33 J/m², as the mean of its two sides.", "Another cut of this face gives 0.4 J/m².", "The remaining notes are on the crystal's structure and ground state.", "The magnetic order is undecided, since the lowest states are too close to rank with confidence. DFT often gives a metal weak moments that the real one lacks, so this one's may not be real."]}, "run_times": {"this_property": ["The learned potential PET-OMat, first guess at the structure, which DFT may not use (20 atoms): 12 s on 4 vCPUs (AMD EPYC).", "The learned potential PET-OMat, screening and relaxations of candidate slabs, 4 runs: from 36 s (at most 96 atoms, 1 face) to 3.4 min (at most 96 atoms, 14 faces) on 16 vCPUs (AMD EPYC), summing to 6.4 min.", "r²SCAN relaxation in a fixed cell (60 atoms, 8 k-points, spin-polarised, cell with vacuum, 10 steps): 54 min on 32 vCPUs (Intel Xeon).", "r²SCAN relaxation in a fixed cell, 4 runs (spin-polarised, cell with vacuum): from 7.1 min (20 atoms, 36 k-points, 6 steps) to 19 min (40 atoms, 12 k-points, 4 steps) on 16 vCPUs (Intel Xeon), summing to 54 min.", "r²SCAN single point, 8 runs (spin-polarised): from 5.6 min (40 atoms, 108 k-points) to 29 min (60 atoms, 12 k-points, cell with vacuum) on 16 vCPUs (Intel Xeon), summing to 1.7 h.", "r²SCAN single point, with its SCF unconverged (20 atoms, 228 k-points, spin-polarised): 1.7 h on 16 vCPUs (Intel Xeon).", "r²SCAN single point, out of memory (20 atoms, 228 k-points, spin-polarised): 1 s on 32 vCPUs (AMD EPYC).", "r²SCAN single point (20 atoms, 228 k-points, spin-polarised): 2.8 h on 16 vCPUs (Intel Xeon).", "r²SCAN single point (20 atoms, 228 k-points, spin-polarised): 46 min on 32 vCPUs (Intel Xeon).", "Together these used 168 vCPU-hours.", "These runs were for 5 cuts of its faces together."]}}